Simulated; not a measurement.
{"formula": "C17H14N4OS", "space_group": "P-1", "property": "relaxed structure and formation energy", "method": {"name": "r²SCAN+rVV10", "program": "dft", "known_error": "On molecular and organic crystals with hydrogen in our tests, none with a Hubbard U, it put 14 formation energies 0.1 eV per atom below their measured enthalpies, and made volumes 5% too small, on average. Its competing phases and elements may have used any of our builds. Put on one zero, their energies agreed within 0.13 meV per atom in nine of ten, but about one magnetic run in fifty ended in another state."}, "notes": ["The hull is built from a list of measured and predicted phases of these elements, in the same method. Most of those were relaxed by a learned potential and then loosely by DFT, which in a few left the potential's cell as it was.", "The formation energy leaves out zero-point energy, which matters with so much hydrogen.", "The cohesive energy is relative to free atoms, and not to free molecules.", "An organic compound can lie far above the hull and still keep, since its bonds change only over high barriers.", "The groups are judged by their atoms' distances, and leave out bonds to metals.", "A label such as C1 counts that element's sites, in the structure's order.", "The formation energy is relative to graphite, H₂ molecules, O₂ molecules, N₂ molecules and orthorhombic S₈.", "Our list of phases has no other structure of this formula, so none was compared.", "In a crystal of molecules, the gap in r²SCAN+rVV10 was typically 35 to 45% narrower than by G₀W₀ in our tests."], "structure": {"cell": {"a": 7.657, "b": 9.632, "c": 9.916, "alpha": 98.77, "beta": 97.02, "gamma": 98.61}, "sites": [["C", "2i", 0.0063, 0.4245, 0.3421], ["C", "2i", 0.0108, 0.7794, 0.5666], ["C", "2i", 0.0235, 0.7488, 0.1246], ["C", "2i", 0.0314, 0.7464, 0.9848], ["C", "2i", 0.1185, 0.8619, 0.2219], ["C", "2i", 0.1347, 0.8589, 0.9426], ["C", "2i", 0.175, 0.5741, 0.6586], ["C", "2i", 0.1923, 0.7869, 0.5625], ["C", "2i", 0.2248, 0.9749, 0.1808], ["C", "2i", 0.2307, 0.9724, 0.0397], ["C", "2i", 0.2774, 0.6821, 0.6096], ["C", "2i", 0.3275, 0.0936, 0.281], ["C", "2i", 0.4127, 0.6011, 0.1849], ["C", "2i", 0.4254, 0.2248, 0.2417], ["C", "2i", 0.473, 0.2601, 0.6138], ["C", "2i", 0.4738, 0.2791, 0.8673], ["C", "2i", 0.4763, 0.6908, 0.6185], ["H", "2i", 0.0452, 0.3423, 0.0896], ["H", "2i", 0.0582, 0.1389, 0.4685], ["H", "2i", 0.0578, 0.3387, 0.843], ["H", "2i", 0.091, 0.5084, 0.3068], ["H", "2i", 0.1105, 0.8641, 0.3302], ["H", "2i", 0.1391, 0.859, 0.8338], ["H", "2i", 0.2349, 0.4889, 0.6953], ["H", "2i", 0.266, 0.8744, 0.5247], ["H", "2i", 0.3096, 0.0601, 0.0058], ["H", "2i", 0.3326, 0.2843, 0.1924], ["H", "2i", 0.3798, 0.3238, 0.9286], ["H", "2i", 0.4379, 0.7716, 0.0682], ["H", "2i", 0.481, 0.8012, 0.8293], ["H", "2i", 0.4871, 0.4146, 0.4018], ["O", "2i", 0.3237, 0.4991, 0.1046], ["N", "2i", 0.0889, 0.3234, 0.3863], ["N", "2i", 0.3421, 0.0953, 0.4126], ["N", "2i", 0.4213, 0.6205, 0.3253], ["N", "2i", 0.4482, 0.2213, 0.4774], ["S", "2i", 0.3612, 0.1535, 0.7167]], "relaxed_in": "r²SCAN+rVV10", "before_relaxation": {"source": "a measured one from the Crystallography Open Database", "space_group": "P-1", "cell": {"a": 7.782, "b": 10.043, "c": 10.063, "alpha": 99.64, "beta": 96.38, "gamma": 99.61}, "sites": [["C", "2i", 0.0045, 0.414, 0.344], ["C", "2i", 0.0221, 0.7824, 0.5738], ["C", "2i", 0.0356, 0.7557, 0.1365], ["C", "2i", 0.0378, 0.7501, 0.9997], ["C", "2i", 0.1296, 0.8679, 0.229], ["C", "2i", 0.1346, 0.8564, 0.9554], ["C", "2i", 0.1719, 0.5834, 0.6572], ["C", "2i", 0.1992, 0.7894, 0.5707], ["C", "2i", 0.2291, 0.9769, 0.1865], ["C", "2i", 0.2301, 0.9696, 0.0477], ["C", "2i", 0.2776, 0.6872, 0.6128], ["C", "2i", 0.3312, 0.096, 0.2839], ["C", "2i", 0.4173, 0.5965, 0.1914], ["C", "2i", 0.4252, 0.2231, 0.2438], ["C", "2i", 0.4734, 0.2667, 0.6104], ["C", "2i", 0.4737, 0.2869, 0.8591], ["C", "2i", 0.4739, 0.693, 0.6205], ["H", "2i", 0.0262, 0.3256, 0.0627], ["H", "2i", 0.0289, 0.1483, 0.4555], ["H", "2i", 0.0297, 0.3166, 0.833], ["H", "2i", 0.0739, 0.4851, 0.3147], ["H", "2i", 0.1264, 0.8708, 0.3215], ["H", "2i", 0.1362, 0.8527, 0.8625], ["H", "2i", 0.2194, 0.5129, 0.6874], ["H", "2i", 0.2652, 0.8617, 0.5408], ["H", "2i", 0.2954, 0.0412, 0.0164], ["H", "2i", 0.3424, 0.2726, 0.2038], ["H", "2i", 0.387, 0.321, 0.9111], ["H", "2i", 0.4511, 0.7544, 0.0829], ["H", "2i", 0.4949, 0.7993, 0.8203], ["H", "2i", 0.4995, 0.3999, 0.3955], ["O", "2i", 0.3319, 0.4961, 0.1131], ["N", "2i", 0.0818, 0.3168, 0.3841], ["N", "2i", 0.3448, 0.1008, 0.4133], ["N", "2i", 0.425, 0.616, 0.3304], ["N", "2i", 0.4504, 0.2262, 0.4761], ["S", "2i", 0.3663, 0.1623, 0.7109]]}}, "values": {"formation_energy_eV_per_atom": -0.021, "energy_above_hull_meV_per_atom": 239, "cohesive_energy_eV_per_atom": 5.13, "band_gap_eV": 2.7, "gap_is_direct": false, "least_direct_gap_eV": 2.79, "density_g_per_cm3": 1.52, "volume_Å3_per_atom": 9.55, "magnetic_order": "none", "covalent_groups_of_non_metals_per_formula_unit": {"C17H14N4OS": 1}, "dimensions_of_bonding": 0, "is_polar": false, "nearest_neighbours_Å": {"C–H": 1.08, "C–O": 1.22, "C–N": 1.29, "C–C": 1.38, "C–S": 1.76}, "neighbours": {"C1 and C2": "1 H at 1.09 Å, 1 N at 1.34 Å and 1 C at 1.39 Å (N–C–C 124°)", "C3, C4, C5, C6, C7, C8 and C10": "1 H at 1.08 to 1.09 Å and 2 C at 1.38 to 1.40 Å (C–C–C 119 to 121°)", "C9 and C11": "3 C at 1.39 to 1.50 Å", "C12": "1 N at 1.29 Å and 2 C at 1.45 and 1.50 Å", "C13": "1 O at 1.22 Å, 1 N at 1.37 Å and 1 C at 1.53 Å", "C14": "2 H at 1.09 Å (108° apart) and 2 C at 1.50 and 1.54 Å (C–C–C 103°)", "C15": "2 N at 1.32 and 1.33 Å (121° apart) and 1 S at 1.76 Å", "C16": "2 H at 1.09 Å (109° apart), 1 C at 1.53 Å and 1 S at 1.80 Å (C–C–S 107°)", "C17": "1 H at 1.09 Å, 1 N at 1.48 Å and 2 C at 1.50 and 1.54 Å", "H1, H2, H3, H4, H5, H6, H7, H8, H9, H10, H11, H12, H13 and H14": "1 C at 1.08 to 1.09 Å", "O": "1 C at 1.22 Å", "N1 and N3": "2 C at 1.32 to 1.37 Å (112 to 117° apart)", "N2": "1 C at 1.29 Å and 1 N at 1.37 Å (C–N–N 108°)", "N4": "2 C at 1.33 and 1.48 Å and 1 N at 1.37 Å", "S": "2 C at 1.76 and 1.80 Å (89° apart)"}, "lowest_mixture_of_other_formulas": [{"formula": "C", "share_of_atoms": 0.446}, {"formula": "(NH4)2S", "space_group": "Fm-3m", "share_of_atoms": 0.297, "formation_energy_eV_per_atom": -0.377, "structure_is_from": "OQMD"}, {"formula": "NH4CH2O2N", "space_group": "Ibam", "share_of_atoms": 0.149, "formation_energy_eV_per_atom": -0.731, "structure_is_from": "the Materials Project"}, {"formula": "NH3", "space_group": "P2_13", "share_of_atoms": 0.108, "formation_energy_eV_per_atom": -0.365, "structure_is_from": "the Materials Project"}], "energy_above_that_mixture_meV_per_atom": 239}, "measured": ["Measured at an unlisted temperature: a = 7.782 Å, b = 10.043 Å, c = 10.063 Å, α = 99.64°, β = 96.38° and γ = 99.61° (Ren et al., RSC Adv., 2015; COD 7219359). The relaxed volume is 6.6% smaller. In the measured cell, the relaxed fractional coordinates put every atom but H within 0.15 Å of its measured place, and every H within 0.31 Å. A measured place of H is often rough, above all where it was found with X-rays, which hardly see H and put it too near the atom that it is bonded to."], "notes_on_the_results": {"notes": ["DFT reaches this structure both by itself and after a learned potential has taken the relaxation's first steps. No distortion of lower symmetry was looked for, except any that an order of spins or orbitals brings, so the crystal may be unstable against one.", "Its volume ends 7% smaller than in the measured structure from which it began. The calculation leaves out thermal and zero-point expansion.", "The strongest bonds, judged by their lengths, form separate C₁₇H₁₄ON₄S groups, and the shortest contact between those is H–H at 2.12 Å. Between atoms other than H it is N–N at 3.13 Å.", "No moments survive from a start with parallel spins.", "The band gap is indirect, from a point near k = (−0.34, 0.5, 0.27) to the zone-boundary point k = (0.5, 0, −0.5). The least direct gap lies at the zone-boundary point k = (0, 0.5, 0). Here k is in the reciprocal axes of the conventional cell."]}, "run_times": {"relaxation_and_ground_state": ["The learned potential PET-MAD, first guess at the structure, which DFT may not use (74 atoms): 69 s on 4 vCPUs (AMD EPYC).", "r²SCAN+rVV10 single point, 2 runs (74 atoms, 18 k-points, spin-polarised): 19 to 50 s each on 16 vCPUs.", "r²SCAN+rVV10 relaxation, 4 runs (74 atoms): from 19 s (18 k-points, 2 steps) to 38 s (60 k-points, 2 steps) on 16 vCPUs, summing to 2.0 min.", "r²SCAN+rVV10 single point with band energies, 3 runs (74 atoms, 18 k-points): from 10 s (bands at 15 k-points) to 74 s (bands at 96 k-points) on 16 vCPUs, summing to 1.7 min.", "Together these used 82 vCPU-minutes."]}}